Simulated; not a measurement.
{"formula": "Mg3ZnO4", "space_group": "R-3m", "property": "spin–orbit splittings at the band edges", "method": {"name": "r²SCAN with spin–orbit coupling", "program": "dft", "known_error": "In our tests on 11 semiconductors with no atom heavier than tellurium, r²SCAN's split-off energies were typically 5% under the measured ones (in Carrier and Wei, arXiv:cond-mat/0403409), while its gaps are usually too narrow, and its spin splittings have had only one test against measurement (Sakano et al., arXiv:1205.3005)."}, "notes": ["The bands, and so the gap, were made self-consistent with spin–orbit coupling, with no atom moved.", "The crystal has an inversion, which with time reversal keeps every level twofold, so no band's spins are split.", "Coordinates of k are in the reciprocal axes of the conventional cell.", "The remaining notes are on the crystal's structure and ground state.", "The gap in r²SCAN is typically 20 to 30% too narrow, by our tests."], "values": {"r²SCAN_gap_without_the_coupling_eV": 4.12, "r²SCAN_gap_with_the_coupling_eV": 4.12, "valence_top_at": "zone-boundary point k = (0, 0, 1.5)", "conduction_bottom_at": "Γ", "valence_spin_splitting_meV": 0, "valence_spin_splitting_coefficient_α_eV_Å": 0, "conduction_spin_splitting_meV": 0, "conduction_spin_splitting_coefficient_α_eV_Å": 0}, "structure": {"cell": {"a": 2.987, "c": 29.208}, "sites": [["Mg", "3a", 0, 0, 0], ["Mg", "6c", 0, 0, 0.2503], ["Zn", "3b", 0, 0, 0.5], ["O", "6c", 0, 0, 0.1237], ["O", "6c", 0, 0, 0.3748]], "relaxed_in": "r²SCAN", "starting_structure": "a calculated one from the Materials Project"}, "ground_state": {"method": "r²SCAN", "program": "dft", "energy_above_hull_meV_per_atom": 26, "magnetic_order": "none"}, "notes_on_the_results": {"notes": ["Without the coupling, neither edge is a threefold level that lies clear of the other bands, so no split-off energy is given."]}, "run_times": {"this_property": ["r²SCAN+SOC single point with band energies (8 atoms, 128 k-points, with a search for the band edges over many further k-points): 6 s on 16 vCPUs (AMD EPYC)."]}}